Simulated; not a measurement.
{"formula": "C5H9N9", "space_group": "P2_1/m", "property": "band gap", "method": {"name": "HSE06, without phonons or spin–orbit coupling, but for the values that name the coupling", "program": "dft", "known_error": "In our tests on crystals of molecules or rare-gas atoms, HSE06's gap was 2 to 4.6 eV narrower than our G₀W₀'s and 3.8 narrower than one measured band gap, though 0.3 above one edge of absorption."}, "notes": ["Coordinates of k are in the reciprocal axes of the conventional cell."], "values": {"band_gap_eV": 4.37, "gap_type": "indirect", "valence_top_at": "zone-boundary point k = (0.5, 0, 0)", "conduction_bottom_at": "zone-boundary point k = (0.5, 0, −0.5)", "least_direct_gap_eV": 4.56, "least_direct_gap_at": "zone-boundary point k = (0.5, 0, 0)", "band_gap_with_spin_orbit_eV": 4.37}, "structure": {"cell": {"a": 3.652, "b": 19.088, "c": 5.655, "beta": 94.18}, "sites": [["C", "2e", 0.1472, 0.25, 0.0671], ["C", "4f", 0.1071, 0.5676, 0.2156], ["C", "4f", 0.5246, 0.6869, 0.6107], ["H", "2e", 0.3337, 0.25, 0.9248], ["H", "4f", -0.0249, 0.2036, 0.0518], ["H", "4f", -0.0141, 0.5209, 0.2878], ["H", "4f", 0.1006, 0.1007, 0.8754], ["H", "4f", 0.3078, 0.5532, 0.0904], ["N", "2e", 0.3476, 0.25, 0.3019], ["N", "4f", 0.2865, 0.6068, 0.4104], ["N", "4f", 0.3497, 0.6754, 0.3987], ["N", "4f", 0.4125, 0.5775, 0.6098], ["N", "4f", 0.4345, 0.1276, 0.258]], "relaxed_in": "r²SCAN+rVV10", "starting_structure": "a measured one from the Crystallography Open Database"}, "ground_state": {"method": "r²SCAN+rVV10", "program": "dft", "energy_above_hull_meV_per_atom": 295, "band_gap_eV": 3.4, "magnetic_order": "none"}, "notes_on_the_results": {"notes": ["Spin–orbit coupling doesn't change the gap in r²SCAN on this structure, and so is taken not to change HSE06's.", "The remaining notes are on the crystal's structure and ground state.", "Its volume ends 8% smaller than in the measured structure from which it began. The calculation leaves out thermal and zero-point expansion."]}, "run_times": {"this_property": ["HSE06 single point with band energies (46 atoms, 15 k-points, bands at 7 k-points): 22 s on 16 vCPUs (AMD EPYC).", "r²SCAN single point (46 atoms, 24 k-points): 12 s on 4 vCPUs (AMD EPYC).", "r²SCAN single point (46 atoms, 120 k-points): 14 s on 16 vCPUs (AMD EPYC).", "r²SCAN single point with band energies, 3 runs (46 atoms, 24 k-points): from 6 s (bands at 10 k-points) to 15 s (bands at 80 k-points) on 16 vCPUs, summing to 32 s.", "r²SCAN+SOC single point with band energies (46 atoms, 24 k-points, with a search for the band edges over many further k-points): 13 s on 16 vCPUs (AMD EPYC).", "Together these used 22 vCPU-minutes.", "Of these, the runs added for a study of the band edges with spin–orbit coupling (methods run: r²SCAN, r²SCAN+SOC) used 17 vCPU-minutes.", "A calculation may also rest on runs that weren't added for it."]}}